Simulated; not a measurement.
{"formula": "Rb3ZnH5", "space_group": "I4/mcm", "property": "Seebeck coefficient against doping and temperature", "of": {"carriers": "electrons"}, "method": {"name": "Boltzmann equation at a constant relaxation time, on r²SCAN's bands with spin–orbit coupling", "program": "The DFT code and BoltzTraP2 26.3.1", "known_error": "In our only tests with gaps over 1 eV in r²SCAN, on three oxides and TiCoSb, whose gaps reach 2.2 eV, it fell short of all 14 measured coefficients, typically by a third."}, "notes": ["BoltzTraP2 interpolated the bands from 105 k-points that symmetry leaves distinct, and misses further points near the edges by about 1 meV.", "Each mass is that of one parabolic band with as many electrons and the same conductivity or Seebeck coefficient.", "The values without an axis are for grains of all orientations side by side.", "While one sign of carrier conducts, the coefficient depends on how the relaxation time changes with energy, and not on its length. The second set of values has scattering in proportion to the density of states, which in doped crystals missed measurements by more, nearly always falling short, and sometimes had the wrong sign.", "The highest power factor is sought among the dopings of 10¹⁷ to 10²¹ per cm³ that give the coefficient the carriers' own sign, and leave the Fermi level within 0.5 eV of the gap.", "Doping only moves the Fermi level in the static crystal's bands, which is crude at 10²¹ per cm³. Phonon drag and polarons are left out, and whether the crystal can be so doped or so heated isn't calculated.", "The remaining notes are on the crystal's structure and ground state.", "The gap in r²SCAN is typically 20 to 30% too narrow, by our tests."], "values": {"net_doping_per_cm3": [1e+18, 1e+19, 1e+20, 1e+21], "seebeck_coefficient_microvolt_per_K": {"300 K": [-563, -366, -178, -52], "600 K": [-652, -454, -260, -96], "900 K": [-704, -506, -309, -130]}, "seebeck_coefficient_with_scattering_by_density_of_states_microvolt_per_K": {"300 K": [-520, -325, -150, -32], "600 K": [-613, -415, -223, -63], "900 K": [-660, -462, -266, -87]}, "seebeck_coefficient_by_axis_microvolt_per_K": {"a": {"300 K": [-559, -362, -179, -58], "600 K": [-660, -462, -270, -105], "900 K": [-716, -518, -322, -139]}, "c": {"300 K": [-566, -369, -178, -45], "600 K": [-644, -446, -250, -85], "900 K": [-691, -493, -296, -117]}}, "conductivity_over_relaxation_time_1e18_per_ohm_m_s": {"300 K": [0.035, 0.35, 3.4, 35], "600 K": [0.034, 0.34, 3.4, 35], "900 K": [0.034, 0.34, 3.4, 34]}, "conductivity_over_relaxation_time_by_axis_1e18_per_ohm_m_s": {"a": {"300 K": [0.026, 0.25, 2.4, 29], "600 K": [0.025, 0.25, 2.5, 29], "900 K": [0.027, 0.27, 2.7, 29]}, "c": {"300 K": [0.055, 0.55, 5.4, 49], "600 K": [0.052, 0.52, 5.2, 47], "900 K": [0.05, 0.5, 4.9, 45]}}, "fermi_level_above_the_conduction_band_bottom_eV": {"300 K": [-0.11, -0.05, 0.03, 0.21], "600 K": [-0.27, -0.15, -0.02, 0.2], "900 K": [-0.44, -0.26, -0.08, 0.18]}, "conductivity_mass_in_electron_masses": {"300 K": [0.8, 0.8, 0.83, 0.8], "600 K": [0.82, 0.82, 0.83, 0.8], "900 K": [0.82, 0.82, 0.82, 0.82]}, "seebeck_mass_in_electron_masses": {"300 K": [1.7, 1.7, 1.7, 1.7], "600 K": [1.7, 1.7, 1.7, 1.7], "900 K": [1.7, 1.7, 1.7, 1.7]}, "highest_power_factor_over_relaxation_time_1e10_W_per_m_K2_s": {"300 K": 11, "600 K": 33, "900 K": 58}, "doping_at_that_power_factor_per_cm3": {"300 K": 2e+20, "600 K": 6e+20, "900 K": 8e+20}, "seebeck_coefficient_at_that_power_factor_microvolt_per_K": {"300 K": -135, "600 K": -126, "900 K": -143}, "gap_of_these_bands_eV": 3.73}, "structure": {"cell": {"a": 7.833, "c": 11.616}, "sites": [["Rb", "4a", 0, 0, 0.25], ["Rb", "8h", 0.1787, 0.6787, 0], ["Zn", "4b", 0, 0.5, 0.25], ["H", "4c", 0, 0, 0], ["H", "16l", 0.1201, 0.6201, 0.334]], "relaxed_in": "r²SCAN", "starting_structure": "a calculated one from the Materials Project"}, "ground_state": {"method": "r²SCAN", "program": "dft", "energy_above_hull_meV_per_atom": 0, "magnetic_order": "none"}, "notes_on_the_results": {"notes": ["The bands have a gap of 3.73 eV, against a gap of 3.73 eV without spin–orbit coupling.", "Within 0.3 eV of their bottom, the conduction bands have minima at a point near k = (0.22, 0, 0) (4 valleys), at Γ (one valley, 0.09 eV higher) and at Γ (one valley, 0.17 eV higher). Here k is in the reciprocal axes of the conventional cell. Valleys with a barrier of under 15 meV between them count as one."]}, "run_times": {"this_property": ["r²SCAN+SOC single point with band energies, 3 runs (18 atoms, 3×3×3 k-mesh): from 15 s (bands at 18 k-points) to 31 s (bands at 63 k-points) on 16 vCPUs, summing to 65 s.", "BoltzTraP2, band interpolation and Boltzmann transport (18 atoms, 10 bands, 105 irreducible k-points): 4 s on 4 vCPUs (Intel Xeon).", "BoltzTraP2, band interpolation and search for valleys (18 atoms, 10 bands, 105 irreducible k-points): 2 s on 4 vCPUs (Intel Xeon).", "Together these used 18 vCPU-minutes."]}}